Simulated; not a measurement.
{"material": "amorphous Si₇₃Ba₁₇Al₁₀ oxynitride with 63% N", "family": "silicate glasses and oxynitrides", "design": {"base": "Si", "second": "Al", "second_percent": 10, "third": "Ba", "third_percent": 17, "fourth": null, "fourth_percent": 0, "nitrogen": 63}, "nominal_atomic_percent": {"Al": 4.25, "Ba": 7.22, "N": 36.23, "O": 21.28, "Si": 31.02}, "method": "One cell of this glass, which learned potentials quenched from the melt and DFT then relaxed. One cell's values scatter about the glass's. Springs kept the hot anions from pairing. So fast a quench leaves more disorder than a real glass has, and the composition may really crystallise or unmix. VASP then calculated the cells in r²SCAN+rVV10 at one k-point, without spin. A cell counts as relaxed if no force is over 0.15 eV/Å. A learned potential proposes how the ions follow a strain or a field, and directions in which it slides are pinned. That can leave one cell's modulus a fifth too high. The moduli are Voigt's averages, an upper bound. Neighbours are counted within 1.32 times the cation's usual distance to its three nearest anions, and their means are over the cations. The mean bond length averages each kind of bond's median. The formation energy is from the elements' crystals and molecules, whose runs had their own cutoff and k-meshes, with no correction. The electrons' responses are plain r²SCAN's. The spectrum is of independent electrons on a finer mesh, with the empty bands raised by HSE06's shift. Tauc's line is fitted where α is 30,000 to 200,000 per cm, and no gap is given where it ends well below the cells' lowest transitions. The index is at 633 nm, from ε∞ in a finite field, with that spectrum's dispersion.", "check_against_measurements": {"summary": "Against measurements on dense films and bulk glasses of oxides and oxynitrides, this method's mean error, and its root-mean-square error in a change, were: density 1% low and 5% (45 cases); Young's modulus 18% low and 21% (29 cases); index 1% high and 3% (34 cases); dielectric constant κ 3% low and 37% (76 cases); Tauc gap 13% low and 23% (31 cases, and 1 with no value). Over amorphous materials of all sorts, they were 1% high and 2% for 50 bond lengths, and 1% high and 13% for 53 coordination numbers. No formation energy or thermal conductivity was compared.", "properties": {"density": {"bar": "met", "least_change_taken_as_resolved": "12%"}, "Young's modulus": {"bar": "missed, with an error in a change of 21% (23% among films), against a bar of 11% and 64% for predicting no change", "least_change_taken_as_resolved": "26%"}, "refractive index": {"bar": "missed, with an error in a change of 4.1% among films, against a bar of 3.5% and 19% for predicting no change", "least_change_taken_as_resolved": "7%"}, "dielectric constant κ": {"bar": "missed, with an error in a change of 37% (45% among films), against a bar of 15% and 90% for predicting no change", "least_change_taken_as_resolved": "57%"}, "Tauc gap": {"bar": "missed, with an error in a change of 23%, against a bar of 9% and 39% for predicting no change", "least_change_taken_as_resolved": "26%"}, "mean bond length": {"bar": "missed, with an error in a change of 2.7% among films, against a bar of 2% and 22% for predicting no change", "least_change_taken_as_resolved": "4%"}, "mean coordination number": {"bar": "missed, with an error in a change of 13% (15% among films), against a bar of 10% and 69% for predicting no change", "least_change_taken_as_resolved": "17%"}}}, "atoms_in_the_cell": {"Al": 4, "Ba": 7, "N": 36, "O": 21, "Si": 31}, "density_g_per_cm3": 3.451, "youngs_modulus_gpa": 110.524, "mean_coordination": 4.381, "mean_bond_length_angstrom": 2.006, "formation_energy_ev_per_atom": -1.8, "static_dielectric_constant": 8.969, "refractive_index": 1.873, "tauc_gap_ev": 4.388, "bulk_modulus_gpa": 78.4, "shear_modulus_gpa": 43.684, "electronic_dielectric_constant": 3.412, "hse06_gap_between_levels_at_gamma_ev": 3.599, "failures": [], "structure_from_the_learned_potential": {"cubic_cell_side_angstrom": 11.037, "positions_angstrom": {"Al": [[7.701, 5.801, 9.115], [8.335, 9.542, 0.772], [10.927, 2.035, 2.53], [0.986, 6.191, 10.715]], "Ba": [[2.861, 4.597, 4.025], [0.719, 0.608, 6.969], [8.126, 0.229, 6.393], [0.198, 8.693, 3.296], [3.845, 4.518, 10.676], [6.825, 6.728, 5.223], [2.918, 1.005, 1.152]], "N": [[7.988, 10.413, 3.895], [2.924, 4.666, 7.028], [8.147, 8.528, 6.785], [3.426, 9.339, 5.313], [6.571, 7.304, 8.763], [10.064, 9.482, 0.017], [8.016, 7.892, 1.406], [9.316, 1.978, 3.409], [4.397, 2.473, 3.068], [1.763, 6.932, 4.769], [7.576, 5.576, 0.609], [6.438, 4.207, 9.384], [10.129, 6.927, 5.892], [1.757, 7.626, 7.16], [9.069, 3.919, 5.559], [3.08, 8.42, 2.566], [8.682, 5.005, 7.77], [9.695, 2.222, 7.928], [9.098, 7.052, 9.918], [6.124, 1.352, 9.655], [5.047, 7.338, 0.322], [0.641, 3.681, 2.381], [4.475, 2.665, 8.057], [4.308, 8.809, 8.949], [7.053, 3.617, 3.177], [3.059, 2.113, 5.507], [9.102, 4.913, 2.958], [6.644, 0.971, 2.534], [0.391, 5.027, 6.782], [8.483, 2.662, 10.641], [10.578, 6.121, 1.001], [1.399, 4.874, 9.602], [10.497, 8.899, 8.149], [5.368, 0.352, 5.015], [0.477, 0.48, 1.822], [5.633, 4.893, 6.745]], "O": [[6.914, 10.066, 11.008], [4.197, 6.187, 8.837], [5.755, 9.01, 6.467], [10.475, 9.624, 5.637], [2.462, 6.677, 0.585], [4.396, 0.096, 7.44], [6.299, 6.15, 2.621], [1.865, 9.902, 8.779], [4.169, 6.907, 6.135], [10.723, 1.12, 10.354], [3.291, 0.087, 3.469], [5.402, 9.453, 3.258], [7.13, 2.696, 7.159], [6.693, 10.13, 8.416], [8.963, 0.102, 1.415], [1.738, 2.744, 7.83], [3.611, 0.444, 9.745], [5.896, 3.003, 0.799], [0.738, 7.763, 9.853], [2.987, 9.382, 0.153], [8.621, 0.28, 9.346]], "Si": [[3.393, 7.969, 0.994], [4.72, 1.118, 8.697], [10.556, 4.844, 2.09], [4.044, 1.387, 4.347], [8.324, 0.673, 2.859], [9.378, 1.765, 9.556], [2.835, 7.799, 5.796], [3.168, 2.947, 6.957], [5.94, 3.661, 7.82], [6.34, 10.732, 3.69], [8.654, 3.345, 7.235], [5.056, 7.479, 9.511], [0.794, 6.57, 6.112], [8.961, 6.676, 0.514], [8.669, 3.494, 3.947], [3.763, 9.511, 3.58], [9.767, 8.507, 6.592], [6.538, 6.995, 1.172], [4.262, 5.683, 7.242], [6.861, 2.859, 10.404], [4.715, 10.206, 6.152], [6.818, 8.652, 7.743], [9.753, 5.32, 6.498], [7.087, 10.987, 9.723], [1.448, 4.426, 8.025], [7.49, 4.975, 2.239], [1.107, 8.509, 8.397], [3.294, 9.835, 9.631], [5.948, 2.505, 2.415], [10.5, 0.05, 0.552], [10.108, 8.375, 9.746]]}}, "structure_relaxed_by_dft": {"cubic_cell_side_angstrom": 11.019, "positions_angstrom": {"Al": [[7.689, 5.811, 9.098], [8.321, 9.527, 0.792], [10.918, 2.018, 2.546], [0.987, 6.153, 10.705]], "Ba": [[2.893, 4.605, 4.038], [0.793, 0.549, 6.952], [8.134, 0.242, 6.38], [0.188, 8.711, 3.241], [3.856, 4.5, 10.653], [6.841, 6.731, 5.23], [2.887, 1.088, 1.109]], "N": [[7.969, 10.36, 3.871], [2.912, 4.653, 7.007], [8.129, 8.548, 6.789], [3.396, 9.344, 5.284], [6.554, 7.302, 8.744], [10.061, 9.445, 0.043], [8.004, 7.878, 1.431], [9.305, 1.959, 3.442], [4.375, 2.476, 3.035], [1.738, 6.918, 4.736], [7.562, 5.564, 0.634], [6.441, 4.21, 9.366], [10.09, 6.928, 5.874], [1.748, 7.635, 7.121], [9.051, 3.933, 5.559], [3.046, 8.377, 2.575], [8.672, 5.001, 7.771], [9.706, 2.217, 7.914], [9.072, 7.036, 9.917], [6.116, 1.368, 9.648], [5.038, 7.325, 0.327], [0.653, 3.665, 2.389], [4.479, 2.656, 8.019], [4.288, 8.794, 8.922], [7.036, 3.609, 3.198], [3.031, 2.102, 5.476], [9.096, 4.884, 2.954], [6.638, 0.98, 2.53], [0.386, 5.042, 6.795], [8.491, 2.637, 10.636], [10.569, 6.112, 1.008], [1.405, 4.821, 9.605], [10.482, 8.866, 8.139], [5.346, 0.355, 4.985], [0.487, 0.458, 1.85], [5.626, 4.886, 6.723]], "O": [[6.905, 10.058, 11.005], [4.175, 6.179, 8.804], [5.739, 9.012, 6.444], [10.463, 9.628, 5.627], [2.465, 6.645, 0.58], [4.346, 0.101, 7.415], [6.268, 6.134, 2.637], [1.846, 9.881, 8.799], [4.156, 6.893, 6.087], [10.728, 1.09, 10.341], [3.267, 0.099, 3.423], [5.377, 9.438, 3.225], [7.13, 2.686, 7.149], [6.651, 10.141, 8.407], [8.96, 0.107, 1.418], [1.742, 2.72, 7.814], [3.608, 0.44, 9.728], [5.92, 3.039, 0.808], [0.735, 7.714, 9.834], [2.982, 9.368, 0.172], [8.613, 0.274, 9.314]], "Si": [[3.389, 7.943, 1.003], [4.719, 1.115, 8.675], [10.552, 4.836, 2.095], [4.025, 1.385, 4.313], [8.312, 0.665, 2.86], [9.392, 1.751, 9.539], [2.821, 7.79, 5.751], [3.164, 2.938, 6.927], [5.938, 3.658, 7.802], [6.321, 10.709, 3.668], [8.654, 3.342, 7.237], [5.035, 7.466, 9.489], [0.778, 6.569, 6.086], [8.945, 6.663, 0.533], [8.655, 3.485, 3.955], [3.736, 9.504, 3.549], [9.746, 8.507, 6.582], [6.523, 6.985, 1.19], [4.249, 5.675, 7.209], [6.872, 2.87, 10.388], [4.689, 10.201, 6.121], [6.788, 8.66, 7.735], [9.737, 5.321, 6.498], [7.076, 10.985, 9.719], [1.44, 4.399, 8.015], [7.47, 4.959, 2.253], [1.111, 8.481, 8.387], [3.284, 9.816, 9.632], [5.936, 2.509, 2.412], [10.497, 0.031, 0.567], [10.095, 8.352, 9.741]]}}, "run_times": ["melt and quench on the learned potential PET-MAD-S 1.6 (with VASP's single points, to correct its pressure), 6 runs (99 to 103 atoms): 6,977 to 12,894 s each on 4 vCPUs (AMD EPYC).", "r²SCAN+rVV10 relaxation in VASP, 6 runs (99 to 103 atoms): 420 to 992 s each on 16 vCPUs (AMD EPYC, Intel Xeon).", "r²SCAN response to a field in VASP, 4 runs (99 to 103 atoms): 1,147 to 1,786 s each on 16 vCPUs (AMD EPYC).", "r²SCAN+rVV10 force constants in VASP, 4 runs (99 to 103 atoms): 534 to 772 s each on 16 vCPUs (AMD EPYC).", "r²SCAN+rVV10 elastic constants in VASP, 6 runs (99 to 103 atoms): 680 to 1,007 s each on 16 vCPUs (AMD EPYC, Intel Xeon).", "HSE06 levels in VASP, 4 runs (99 to 103 atoms): 141 to 213 s each on 16 vCPUs (AMD EPYC, Intel Xeon).", "r²SCAN optical spectrum in VASP, 4 runs (99 to 103 atoms): 518 to 765 s each on 16 vCPUs (AMD EPYC, Intel Xeon)."]}